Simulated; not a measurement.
{"formula": "Na3NdSc2Te6", "space_group": "C2/m", "property": "point defect", "of": {"defect": "interstitial H"}, "method": {"name": "r²SCAN+rVV10 supercell at one k-point, searched from several starting structures in PBEsol, corrected for its size, and set against HSE06's band edges", "program": "VASP 6.6.1, with our DFT code for the band edges and the permittivity, and pydefect 0.10.1 for the correction", "known_error": "Hydrogen's levels were 0.07 eV from measured ones on average in eight semiconductors; formation energies were 0.5 eV off for Schottky and Frenkel pairs, nearly all in halides, and a like calculation of neutral oxygen vacancies was 0.8 eV off."}, "notes": ["Charges from +1 to −1 were calculated, in a supercell of 48 atoms whose images lie 11.7 Å apart. There, at one mean-value k-point, away from Γ, VASP relaxed twelve defect structures with PBEsol, and then, with r²SCAN+rVV10, the best at each charge that the defect held. A relaxation stops, often at its first step in the second functional, once it is predicted to gain under 4 meV more in the first or 8 meV in the second, and that gain is counted. One that runs out of steps may have up to 50 meV left. The size correction (after Kumagai and Oba) uses a static permittivity of 10.4 to 19.8 by axis.", "H₂ is taken as no richer than at 1000 K and 1 bar, and all else is at 0 K.", "Only its likeliest places were calculated, so a lower one may have been missed. Only the nearest neighbours are listed, so longer bonds may be left out.", "The remaining notes are on the crystal's structure and ground state.", "Nd is calculated as trivalent, with its 4f electrons held in the core, so their moment and levels are left out. Its PAW file is pslibrary's, regenerated with an added f projector that was set by agreement with VASP.", "Without spin–orbit coupling, a narrow gap in r²SCAN+rVV10 of a compound of Sb, Te, Hg or Tl can be too wide as well as too narrow.", "With spin–orbit coupling a gap in r²SCAN+rVV10 is usually too narrow, so it needn't be nearer the real one than the gap without.", "The ground state's values with spin–orbit coupling are our DFT code's without it, plus the changes that VASP finds in r²SCAN, since our DFT code can't add it with our PAW files that hold 4f electrons in the core."], "caution": "Some of these results are doubtful; see the notes after them.", "values": {"host_band_gap_eV": 1.52, "stable_charges": [1, -1], "further_charges_may_be_stable": true, "transition_levels": [{"charges": "+1/-1", "above_valence_band_eV": 0.62, "below_conduction_band_eV": 0.9}], "formation_energy_with_fermi_level_at_valence_band_top_eV": {"+1": 1.23, "-1": 2.48}, "formation_energy_with_fermi_level_in_mid_gap_eV": 1.72, "growth_for_these_energies": {"favours_the_defect": "most", "chemical_potentials_from_elements_at_0_K_eV": {"H": -0.71}, "in_equilibrium_with": ["H₂ gas at 1000 K and 1 bar"]}}, "structure": {"cell": {"a": 7.481, "b": 12.965, "c": 7.824, "beta": 108.7}, "sites": [["Na", "2a", 0, 0, 0], ["Na", "4g", 0, 0.3402, 0], ["Nd", "2d", 0, 0.5, 0.5], ["Sc", "4h", 0, 0.1679, 0.5], ["Te", "4i", 0.2237, 0, 0.7283], ["Te", "8j", 0.2468, 0.1761, 0.2702]], "relaxed_in": "r²SCAN+rVV10", "starting_structure": "a calculated one from the Alexandria database"}, "ground_state": {"method": "r²SCAN+rVV10", "program": "our DFT code", "energy_above_hull_meV_per_atom": 12, "magnetic_order_without_4f_moments": "none"}, "notes_on_the_results": {"notes": ["Aligned by the mean electrostatic potential, HSE06's valence-band top lies 0.20 eV below r²SCAN+rVV10's, and its conduction-band bottom 0.22 eV above r²SCAN+rVV10's, whose gap is 1.10 eV with the supercell's settings. These values leave out spin–orbit coupling, which narrows the ground state's gap by 0.28 eV. The 4f electrons of Nd are held in the core, so any band edge, level or trapping that they would bring is left out. Unless it is said below, a deep level stays put while those edges move, so its depth changes by that edge's shift.", "The level (+1/−1) is where those two charges cross, but the charge 0 may be stable between them, since the search for a trapped hole found only one that has at most a quarter of its orbital on any one atom, and whose depth this method can't give. The charge of +1 may not be stable at all, since the state at a charge of 0 may lie lower.", "At a charge of +1, it has 1 Te at 1.82 Å. At a charge of −1, it has 2 Sc at 2.15 Å and 1 Nd at 2.35 Å.", "These further numbers aren't settled. A state at a charge of 0 isn't counted, since a carrier might trap itself more deeply. If it is counted, then by r²SCAN+rVV10's own states, at +1, 0 and −1, the metastable (0/−1) lies 0.24 eV above the valence-band top. At a charge of 0 the search for a trapped hole found one that is bound by 0.18 eV, but only 24% of it lies on its leading atom. The distortion that traps the hole costs 0.60 eV, so that its light would peak at 0.74 eV.", "The remaining notes are on the crystal's structure and ground state.", "The ground state's band edges weren't searched for again with spin–orbit coupling, so its gap with that may be too wide."]}, "run_times": {"this_property": ["Our DFT code, r²SCAN single point, 2 runs (12 atoms): 13 s (3×3×3 k-mesh) and 31 s (108 k-points) on 4 vCPUs (Intel Xeon).", "Our DFT code, r²SCAN single point with band energies (12 atoms, 3×3×3 k-mesh, bands at 69 k-points): 12 s on 16 vCPUs (Intel Xeon).", "Our DFT code, r²SCAN single point with band energies, 3 runs (12 atoms): from 18 s (3×3×3 k-mesh, bands at 15 k-points) to 25 s (3×3×3 k-mesh, bands at 32 k-points) on 4 vCPUs (Intel Xeon), summing to 62 s.", "Our DFT code, HSE06 single point with band energies (12 atoms, 45 k-points, bands at 4 k-points): 3.9 min on 16 vCPUs (Intel Xeon).", "Our DFT code, r²SCAN DFPT Γ-point phonons, permittivity and Born charges with their ground state (12 atoms, 45 k-points, 96-point k-mesh for the field's response in a reduced basis): 13 min on 16 vCPUs (AMD EPYC).", "Our DFT code, r²SCAN DFPT permittivity and Born charges with their ground state (12 atoms, 180 k-points, 640-point k-mesh for the field's response in a reduced basis): 23 min on 16 vCPUs (Intel Xeon).", "pydefect, finite-size charge corrections, 16 runs: 2 to 6 s each on 4 vCPUs, summing to 45 s.", "Its runs, timed or not, include those on the perfect crystal, and any on an element, but not those behind its hull of competing phases."]}}